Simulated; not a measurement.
{"formula": "Ba2TaO4", "space_group": "I4/mmm", "property": "surface energy and work function", "of": {"face": "(1 0 1)", "termination": "half a plane of O, with Ba at 0.58 Å beneath it as cut"}, "method": {"name": "r²SCAN on a slab", "program": "dft", "known_error": "In our r²SCAN tests, work functions were 0.2 eV too low on average and up to 0.7 (37 faces of 16 crystals), and five elements' mean surface energies within 21% of measurement; compounds' are untested."}, "notes": ["Those differ slightly, which adds to the error of any difference between the runs, and can by itself fail a check.", "The surface stress is rough: in our test on one face of a metal, it went from 0.8 to 1.9 N/m with the mesh and the thickness.", "The cut leaves half of one plane on each side, and a face that ends in a whole plane can have very different values.", "The cut breaks 27.9 Ba–O (2.86 to 2.89 Å) and 3.5 Ta–O (2.04 Å) bonds per nm², for the two new faces together.", "The slab is bare and stoichiometric. A learned potential (PET-OMat) chose its cut and starting positions, from which r²SCAN relaxed it. A reconstruction may have been missed, and no other thickness was tried.", "The values leave out spin–orbit coupling."], "structure": {"cell": {"a": 4.086, "c": 13.428}, "sites": [["Ba", "4e", 0, 0, 0.3507], ["Ta", "2a", 0, 0, 0], ["O", "4c", 0, 0.5, 0], ["O", "4e", 0, 0, 0.1507]], "relaxed_in": "r²SCAN", "starting_structure": "a calculated one from the Alexandria database", "slab": {"atoms": 56, "thickness_A": 15.6, "surface_cell": {"a": 4.09, "b": 14.04, "gamma": 90.0}}}, "values": {"surface_energy_J_per_m2": 0.75, "work_function_eV": 1.72, "tensile_surface_stress_averaged_over_directions_N_per_m": 1.6, "outer_atoms_move_out_from_slab_middle_A": {"O": -0.15}}, "ground_state": {"method": "r²SCAN", "program": "dft", "energy_above_hull_meV_per_atom": 37, "magnetic_order": "none"}, "notes_on_the_results": {"notes": ["Another cut of this face gives 0.79 J/m², as the mean of its two sides."]}, "run_times": {"this_property": ["The learned potential PET-OMat, first guess at the structure, which DFT may not use (7 atoms): 6 s on 4 vCPUs (AMD EPYC).", "The learned potential PET-OMat, screening and relaxations of candidate slabs, 3 runs (at most 112 atoms): from 2.6 min (1 face) to 3.8 min (13 faces) on 16 vCPUs, summing to 9.4 min.", "r²SCAN relaxation in a fixed cell (14 atoms, 81 k-points, cell with vacuum, 6 steps): 18 s on 4 vCPUs (Intel Xeon 6975P-C).", "r²SCAN single point (14 atoms, 196 k-points, cell with vacuum): 38 s on 4 vCPUs (Intel Xeon 6975P-C).", "r²SCAN single point (7 atoms, 1,960 k-points): 25 s on 4 vCPUs (AMD EPYC 9R45).", "r²SCAN relaxation in a fixed cell (28 atoms, 45 k-points, cell with vacuum, 10 steps): 4.8 min on 4 vCPUs (AMD EPYC 9R45).", "r²SCAN relaxation in a fixed cell, 3 runs (cell with vacuum): from 62 s (56 atoms, 27 k-points, 8 steps) to 64 s (56 atoms, 18 k-points, 7 steps) on 16 vCPUs (AMD EPYC), summing to 3.1 min.", "r²SCAN single point (28 atoms, 112 k-points, cell with vacuum): 5 s on one H100 GPU.", "r²SCAN single point, 3 runs: from 74 s (7 atoms, 1,848 k-points) to 1.7 min (14 atoms, 952 k-points) on 4 vCPUs, summing to 4.6 min.", "r²SCAN single point, 4 runs: from 23 s (14 atoms, 924 k-points) to 98 s (56 atoms, 56 k-points, cell with vacuum) on 16 vCPUs (AMD EPYC), summing to 4.3 min.", "Together these used 5.2 vCPU-hours and 5 s of an H100.", "These runs were for 5 cuts of its faces together."]}}